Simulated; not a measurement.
{"formula": "Pd3ZnB", "space_group": "Cc", "property": "relaxed structure and formation energy", "method": {"name": "r²SCAN", "program": "dft", "known_error": "On alloys and other crystals with few anions or none in our tests, it missed measured formation enthalpies by 0.05 eV per atom and volumes by 1.5% on average. Its competing phases and elements may have used any of our builds. Put on one zero, their energies agreed within 0.13 meV per atom in nine of ten, but about one magnetic run in fifty ended in another state."}, "notes": ["A learned potential took the relaxation's first steps, and DFT finished it. No distortion of lower symmetry was looked for, except any that an order of spins or orbitals brings, so the crystal may be unstable against one.", "The hull is built from a list of measured and predicted phases of these elements, in the same method. Most of those were relaxed by a learned potential and then loosely by DFT, which in a few left the potential's cell as it was.", "In our tests the cohesive energies of 22 transition metals missed by 0.4 eV per atom on average, and a compound carries its elements' errors in proportion.", "The states at the Fermi level are averaged over about 0.1 eV.", "A label such as Pd1 counts that element's sites, in the structure's order.", "Our list of phases has no other structure of this formula, so none was compared."], "values": {"formation_energy_eV_per_atom": -0.354, "energy_above_hull_meV_per_atom": 51, "cohesive_energy_eV_per_atom": 4.35, "band_gap_eV": 0.0, "states_at_fermi_level_per_eV_per_atom": 0.19, "unenhanced_sommerfeld_coefficient_mJ_per_K2_per_mol_of_atoms": 0.45, "density_g_per_cm3": 9.73, "volume_Å3_per_atom": 13.49, "magnetic_order": "none", "dimensions_of_bonding": 3, "is_polar": true, "nearest_neighbours_Å": {"Pd–B": 2.07, "Pd–Zn": 2.53}, "neighbours": {"Pd1": "2 B at 2.07 and 2.11 Å (145° apart), 3 Zn (1 at 2.53, 1 at 2.62 and 1 at 3.00 Å) and 8 Pd at 2.84 to 3.05 Å", "Pd2": "2 B at 2.07 and 2.10 Å (144° apart), 3 Zn (1 at 2.58, 1 at 2.68 and 1 at 2.90 Å) and 8 Pd at 2.75 to 3.03 Å", "Pd3": "2 B at 2.12 and 2.29 Å (158° apart), 4 Zn at 2.73 to 2.96 Å and 6 Pd at 2.75 to 3.05 Å", "Zn": "10 Pd at 2.53 to 3.00 Å and 1 B at 2.93 Å [1 more B at 3.26 Å]", "B": "6 Pd at 2.07 to 2.29 Å and 1 Zn at 2.93 Å [BPd₆ octahedron, uneven bonds, angles 78 to 110°]"}, "shortest_distances_of_other_pairs_Å": {"Zn–Zn": 3.69}, "lowest_mixture_of_other_formulas": [{"formula": "Pd2B", "space_group": "Pnnm", "share_of_atoms": 0.6, "formation_energy_eV_per_atom": -0.277, "structure_is_from": "the Materials Project"}, {"formula": "PdZn", "space_group": "P4/mmm", "share_of_atoms": 0.4, "formation_energy_eV_per_atom": -0.596, "structure_is_from": "the Materials Project"}], "energy_above_that_mixture_meV_per_atom": 51}, "structure": {"cell": {"a": 9.488, "b": 5.684, "c": 5.55, "beta": 115.63}, "sites": [["Pd", "4a", 0, 0.0648, 0], ["Pd", "4a", 0.0294, 0.4242, 0.6676], ["Pd", "4a", 0.2794, 0.1937, 0.6303], ["Zn", "4a", 0.2619, 0.2856, 0.1009], ["B", "4a", 0.0448, 0.251, 0.3462]], "relaxed_in": "r²SCAN", "before_relaxation": {"source": "a calculated one from the Open Quantum Materials Database", "space_group": "Cc", "cell": {"a": 9.581, "b": 5.721, "c": 5.584, "beta": 115.38}, "sites": [["Pd", "4a", 0, 0.0645, 0], ["Pd", "4a", 0.0249, 0.4246, 0.6637], ["Pd", "4a", 0.2779, 0.1978, 0.6303], ["Zn", "4a", 0.259, 0.2911, 0.1019], ["B", "4a", 0.0436, 0.2511, 0.3451]]}}, "notes_on_the_results": {"notes": ["The formation energy is relative to fcc Pd (ferromagnetic in r²SCAN, unlike the real metal; the moments lower that metal by about 10 meV per Pd atom), hcp Zn and α-rhombohedral B.", "No lower state came from starting with parallel spins.", "Its electrons could fill whole bands, but these overlap the next by at least 0.95 eV."]}, "run_times": {"relaxation_and_ground_state": ["The learned potential PET-MAD, first guess at the structure, which DFT may not use (10 atoms): 12 s on 4 vCPUs (AMD EPYC).", "r²SCAN single point, 2 runs (10 atoms): 14 s (240 k-points, light settings) and 16 s (64 k-points, spin-polarised) on 4 vCPUs (AMD EPYC).", "r²SCAN single point, 3 runs (10 atoms): from 9 s (240 k-points, spin-polarised, light settings) to 17 s (648 k-points) on 16 vCPUs (AMD EPYC), summing to 36 s.", "r²SCAN relaxation, 2 runs (10 atoms): 19 s (294 k-points, 7 steps) and 30 s (648 k-points, 6 steps) on 16 vCPUs (AMD EPYC).", "r²SCAN single point with band energies (10 atoms, 7×7×7 k-mesh, bands at 453 k-points): 24 s on 16 vCPUs (AMD EPYC).", "Together these used 32 vCPU-minutes."]}}